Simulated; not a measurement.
{"formula": "TiW3P4", "space_group": "Pm", "property": "orbital make-up of the electronic states", "method": {"name": "r²SCAN, with Löwdin's projections of the states", "program": "our DFT code", "known_error": "In our tests on 61 crystals, our DFT code and VASP agreed within 0.05 eV on a centre and 1 point on a share nine times in ten, but another choice of orbitals often changes a share by 10 to 60% of itself, and typically moves a centre by 0.1 eV, or by 0.3 for an early metal's d and 0.7 for a metal's p."}, "notes": ["Our DFT code projects the states on free atoms' orbitals, made orthogonal by Löwdin's method, and our own script averages over energy, so counts and shares are approximate.", "A shell's centre is the mean energy of the middle 80% of its filled states, over all its element's atoms, and its marks are the means around their 10% and 90% points. Its count includes its share of the bonds, so a formally empty shell has one too.", "Energies are from the Fermi level, and states are counted down to −17 eV. A shell may have gaps between its marks, so its centre is a mean and needn't be a level. Weight in a distant band can pull a mark far out, and the centre too.", "Densities of states are of both spins, and are converged to about 5%, except beside narrow peaks and in dips. Those at the Fermi level are averaged over about 0.1 eV, so beside a steep edge they take in its tail.", "The rest of the states lies in shells that aren't named, such as most elements' outer s, or in no orbital, as between the atoms. Most metals' empty p shells aren't projected on, so their neighbours' counts and shares take in part of that weight.", "These states are calculated without spin–orbit coupling, which would split W 5d."], "structure": {"cell": {"a": 5.758, "b": 3.292, "c": 6.234, "beta": 90.29}, "sites": [["Ti", "1a", 0, 0, 0], ["W", "1a", 0.4951, 0, 0.1197], ["W", "1b", 0.4817, 0.5, 0.4973], ["W", "1b", 0.9788, 0.5, 0.6206], ["P", "1a", 0.1857, 0, 0.3838], ["P", "1a", 0.6843, 0, 0.7412], ["P", "1b", 0.3017, 0.5, 0.8722], ["P", "1b", 0.7936, 0.5, 0.2373]], "relaxed_in": "r²SCAN", "starting_structure": "a calculated one from the Materials Project"}, "values": {"filled_shells": {"Ti 3d": {"electrons_per_atom": 3.0, "centre_eV": -2.62, "lower_mark_eV": -7.1, "upper_mark_eV": -0.5}, "W 5d": {"electrons_per_atom": 5.2, "centre_eV": -3.53, "lower_mark_eV": -8.2, "upper_mark_eV": -0.9}, "P 3p": {"electrons_per_atom": 3.6, "centre_eV": -4.81, "lower_mark_eV": -7.4, "upper_mark_eV": -2.4}}, "states_at_the_fermi_level_per_eV_per_atom": 0.51, "mean_states_per_eV_per_atom_in_ranges_from_the_fermi_level": {"−1.5 to 0 eV": 0.43, "−0.3 to 0 eV": 0.39, "0 to 0.3 eV": 0.54, "0 to 1.5 eV": 0.6}, "shares_at_the_fermi_level_percent": {"W 5d": 58, "Ti 3d": 22, "P 3p": 12, "the rest": 8}, "states_at_the_fermi_level_per_eV_per_atom_of_its_element": {"Ti 3d": 0.88, "W 5d": 0.78, "P 3p": 0.13}}, "ground_state": {"method": "r²SCAN", "program": "our DFT code", "energy_above_hull_meV_per_atom": 34, "magnetic_order": "none"}, "notes_on_the_results": {"notes": ["Within 1.5 eV of the Fermi level the density of states, per eV and atom and averaged over about 0.1 eV, is highest (0.85) at +1.05 eV. Within 1.5 eV of the Fermi level it is lowest (0.26) at −0.70 eV."]}, "run_times": {"this_property": ["Our DFT code, r²SCAN single point with density of states (8 atoms, 396 k-points, 2,640-point k-mesh for the density of states): 46 s on 16 vCPUs (AMD EPYC)."]}}